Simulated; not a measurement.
{"formula": "FrAuS", "space_group": "Cmcm", "property": "refractive index and optical absorption", "method": {"name": "r²SCAN+rVV10 by independent particles, moved to HSE06's gap, without excitons, local fields, phonons or spin–orbit coupling", "program": "dft", "known_error": "In our tests on 54 crystals with direct gaps over 1.2 eV, it missed the refractive index measured below the gap by 3% on average, while Abbe numbers were about a quarter too high, and absorption near the edge was often only half the measured."}, "notes": ["If p, d or f levels of Au form a band edge, spin–orbit coupling mixes them, which can brighten a weak or forbidden transition, though not one that parity forbids, and can shrink the spread between polarisations.", "The onsets share the error of HSE06's gap. In our tests on 150 semiconductors to which it gave 1 to 4 eV, HSE06 missed the measured gap by 0.3 eV on average, and was up to about 1 eV too narrow in ionic ones.", "Coordinates of k are in the reciprocal axes of the conventional cell.", "The remaining notes are on the crystal's structure and ground state.", "Nearly all the compounds of Fr from which the hull is built are copies of like elements' compounds, so a missing competing phase is likelier than usual.", "The gap in r²SCAN+rVV10 is typically 20 to 30% too narrow, by our tests.", "With spin–orbit coupling a gap in r²SCAN+rVV10 is usually too narrow, so it needn't be nearer the real one than the gap without."], "caution": "Some of these results are doubtful; see the notes after them.", "values": {"refractive_index_at_long_wavelengths": 2.15, "electronic_permittivity": 4.64, "refractive_index_at_589_nm": 2.26, "refractive_index_at_589_nm_by_polarisation": {"along a": 2.03, "along b": 2.29, "along c": 2.44}, "birefringence_at_long_wavelengths": 0.335, "birefringence_at_589_nm": 0.405, "abbe_number": 14, "onset_of_direct_absorption_at_1_per_μm_eV": 2.95, "onset_above_band_gap_eV": 0.35, "onset_of_direct_absorption_at_10_per_μm_eV": 4.02, "direct_absorption_at_589_nm_per_μm": 0, "efficiency_of_an_ideal_solar_cell_0.5_μm_thick_by_direct_absorption_percent": 4.6}, "structure": {"cell": {"a": 7.082, "b": 8.55, "c": 6.735}, "sites": [["Fr", "4c", 0, 0.375, 0.25], ["Au", "4a", 0, 0, 0], ["S", "4c", 0, 0.8133, 0.25]], "relaxed_in": "r²SCAN+rVV10", "starting_structure": "a guess, made by putting other elements into another crystal's structure, with its cell estimated from like compounds, by learned potentials and a fit to DFT's volumes"}, "ground_state": {"method": "r²SCAN+rVV10", "program": "dft", "energy_above_hull_meV_per_atom": 0, "magnetic_order": "none"}, "notes_on_the_results": {"notes": ["Every transition is moved up by 0.60 eV, which makes the least direct gap 2.80 eV, as in HSE06. The band gap in HSE06 is 2.61 eV, and without phonons nothing is absorbed between the two.", "The transition across r²SCAN+rVV10's least direct gap, at a point near k = (0, 0.11, 0), is weak: its Kane energy 2|p|²/m is 0.19 eV, as a mean over polarisations (0.57 along a, 0.00 along b and 0.00 along c). The first transition at that point whose mean Kane energy is 1 eV or more lies 1.17 eV higher.", "Some polarisation reaches 1 per μm at 2.86 eV, and each has done so by 3.17 eV. But they don't all reach it at once until 3.45 eV. By axis, it is first reached at 2.86 eV along a, 3.17 eV along b and 2.92 eV along c.", "Up to 10 eV, the mean ε₂, smoothed by 0.1 eV, has peaks of 7.4 at 5.1 eV, 6.0 at 6.3 eV and 5.2 at 7.1 eV.", "Sunlight (AM1.5G) offers 5.0 mA/cm² above the band gap of 2.61 eV, of which a film 500 nm thick on a mirror, with no reflection at its front, absorbs 2.2 by direct transitions. With only the radiative loss of a perfect absorber with that gap, a film's efficiency would be 4.6%.", "Spin–orbit coupling, which is left out, narrows the least direct gap by 0.12 eV, and may move the onsets by as much. The Abbe number would be lower, with the edge so near to blue light."]}, "run_times": {"this_property": ["HSE06 single point with band energies (6 atoms, 48 k-points, bands at 1 k-point): 14 s on 16 vCPUs (Intel Xeon).", "r²SCAN+rVV10 single point with independent-particle optics, 2 runs (6 atoms, 96 k-points): 29 s (1 k-point for the optics, 13 empty bands) and 3.6 min (36 empty bands, k·p interpolation between the k-points) on 4 vCPUs (Intel Xeon).", "Together these used 20 vCPU-minutes."]}}